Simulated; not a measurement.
{"formula": "RuRh2Pt3", "space_group": "P2_1/m", "property": "band gap", "method": {"name": "HSE06, without phonons or spin–orbit coupling", "program": "dft", "known_error": "In our tests HSE06 closed several narrow gaps, of up to 0.3 eV, and an optical one of 0.75 eV. A zero can also be false where the real crystal has a lower symmetry."}, "notes": ["The remaining notes are on the crystal's structure and ground state.", "The magnetic orders were compared without spin–orbit coupling, which is strong on Ru, and can change which is lowest."], "caution": "Some of these results are doubtful; see the notes after them.", "values": {"band_gap_eV": 0.0}, "structure": {"cell": {"a": 5.483, "b": 3.863, "c": 8.198, "beta": 90.16}, "sites": [["Ru", "2e", 0.1235, 0.25, 0.2464], ["Rh", "2e", 0.1179, 0.25, 0.9201], ["Rh", "2e", 0.6296, 0.25, 0.5866], ["Pt", "2e", 0.1232, 0.25, 0.5827], ["Pt", "2e", 0.6268, 0.25, 0.2525], ["Pt", "2e", 0.6293, 0.25, 0.9126]], "relaxed_in": "r²SCAN", "starting_structure": "a calculated one from the Alexandria database"}, "ground_state": {"method": "r²SCAN", "program": "dft", "energy_above_hull_meV_per_atom": 29, "band_gap_eV": 0.0, "band_gap_with_spin_orbit_eV": 0.0, "magnetic_order": "antiferromagnetic", "kind_of_order_is_decided_in_this_method": false}, "notes_on_the_results": {"notes": ["The moments change markedly in HSE06: one on Ru is 1.95 μB, against 0.57 μB in r²SCAN.", "In a metal a hybrid usually overstates the moments of d electrons, so the larger moment needn't be the right one.", "The remaining notes are on the crystal's structure and ground state.", "The magnetic order is undecided, since the lowest states are too close to rank with confidence. DFT often gives a metal weak moments that the real one lacks, so this one's may not be real.", "Spin–orbit coupling takes the ground state's largest spin moment from 0.61 to 0.42 μB."]}, "run_times": {"this_property": ["HSE06 single point with band energies (12 atoms, 105 k-points, bands at 16 k-points, spin-polarised): 4.0 min on 16 vCPUs (Intel Xeon).", "HSE06 single point (12 atoms, 105 k-points, spin-polarised): 3.4 min on 16 vCPUs (Intel Xeon).", "Together these used 2.0 vCPU-hours."]}}